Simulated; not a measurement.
{"material": "amorphous Si₇₃C₁₄H₁₃ at 2.281 g/cm³", "nominal_atomic_percent": {"C": 14.0, "H": 13.0, "Si": 73.0}, "how_its_cells_were_made": "Learned potentials (NEPs) cooled 6 melts of about 108 atoms (starting temperature 2700 to 3200 K) at 6.4 to 370 K/ps, at the stated density. Of several coolings of each, the amorphous one of lowest energy was annealed by the learned potential PET-MAD. The amorphous ones were 1 from NEP89 and 5 from the NEP fitted to PBEsol. VASP, in r²SCAN+rVV10 without spin, then relaxed each glass's atoms at 0 K. Springs hindered gas molecules from forming while it was hot. The density is an input. So fast a quench leaves far more dangling bonds than a real film has, and the composition may really crystallise or unmix.", "cell": "Number 1 of 6. One cell's values scatter about the glass's.", "atoms_in_the_cell": {"C": 15, "H": 14, "Si": 79}, "structure": {"method": "A learned potential's quench, last relaxed in r²SCAN+rVV10 by our DFT code.", "cubic_cell_side_angstrom": 12.066, "positions_angstrom": {"C": [[11.97, 1.1, 4.01], [0.34, 10.02, 3.4], [10.59, 8.95, 5.57], [3.34, 11.14, 7.15], [4.62, 3.85, 7.07], [1.03, 7.59, 1.22], [2.15, 1.91, 5.93], [2.2, 10.53, 0.99], [3.06, 6.2, 6.16], [1.86, 9.1, 5.83], [2.75, 11.65, 4.12], [0.98, 10.17, 9.01], [2.38, 1.16, 9.0], [0.47, 11.4, 6.24], [0.42, 6.88, 4.27]], "H": [[1.77, 4.42, 10.83], [9.83, 6.43, 4.7], [7.02, 10.39, 0.14], [5.91, 5.65, 10.41], [11.02, 2.14, 11.27], [5.03, 4.21, 11.2], [4.05, 5.29, 9.42], [3.31, 1.07, 1.9], [2.25, 1.21, 0.23], [4.56, 11.01, 11.57], [9.58, 4.38, 7.96], [2.42, 6.55, 11.25], [8.88, 4.49, 5.66], [4.7, 7.88, 10.26]], "Si": [[1.49, 8.53, 9.87], [5.98, 1.46, 9.24], [9.57, 6.67, 0.61], [8.71, 4.61, 1.64], [4.17, 3.23, 11.95], [6.75, 1.9, 5.32], [6.53, 7.1, 0.92], [0.84, 3.16, 6.58], [3.8, 0.93, 3.3], [6.19, 1.37, 3.07], [7.65, 2.95, 9.97], [0.11, 8.17, 2.82], [3.18, 0.96, 7.24], [11.15, 10.6, 8.93], [2.15, 7.41, 5.02], [4.08, 10.32, 0.74], [1.08, 9.12, 0.15], [10.37, 6.96, 7.9], [11.88, 6.14, 0.79], [9.74, 1.51, 6.8], [6.07, 2.78, 1.19], [10.94, 7.08, 5.47], [7.91, 7.59, 11.12], [6.11, 5.58, 4.26], [1.32, 0.5, 5.03], [7.02, 7.84, 4.75], [11.27, 11.58, 3.17], [10.89, 9.92, 0.52], [6.39, 11.13, 9.16], [9.16, 0.62, 0.28], [5.21, 2.07, 7.07], [1.79, 5.28, 7.37], [9.95, 9.24, 7.39], [6.73, 8.1, 7.06], [4.14, 10.5, 8.76], [7.69, 10.29, 7.34], [7.73, 11.87, 2.09], [1.77, 3.7, 2.75], [4.1, 4.72, 5.45], [11.42, 0.37, 0.95], [9.66, 10.86, 10.83], [10.42, 3.79, 3.15], [3.02, 2.84, 4.52], [3.51, 8.36, 3.26], [2.11, 10.33, 2.88], [0.39, 6.54, 9.0], [0.12, 5.33, 3.1], [0.38, 4.98, 10.81], [11.04, 2.43, 5.07], [11.35, 3.01, 10.09], [1.53, 11.99, 12.06], [2.63, 6.7, 0.66], [9.15, 9.01, 4.24], [0.7, 1.93, 8.61], [4.55, 7.0, 7.26], [7.54, 9.91, 10.89], [3.76, 8.22, 9.15], [12.06, 2.16, 2.43], [8.2, 2.76, 0.16], [8.17, 6.88, 8.8], [9.02, 11.27, 3.91], [5.3, 9.46, 4.33], [5.6, 10.97, 2.51], [11.51, 0.28, 7.51], [3.47, 4.7, 1.55], [6.02, 5.01, 7.41], [3.5, 4.19, 8.56], [4.44, 8.04, 1.09], [0.17, 9.83, 5.23], [1.64, 10.32, 7.25], [8.15, 0.1, 5.9], [9.97, 8.39, 2.12], [6.9, 5.06, 9.48], [9.53, 3.03, 8.6], [2.17, 11.5, 9.81], [3.41, 10.38, 5.43], [6.28, 5.03, 1.99], [7.42, 4.22, 5.64], [3.71, 2.22, 9.86]]}}, "density": {"method": "It's an input.", "g_per_cm3": 2.28}, "pressure": {"method": "The static pressure at that density, in r²SCAN+rVV10 by our DFT code.", "known_error": "It was within 1.5 GPa of VASP's in 19 films. It depends on the quench, and isn't a prediction of a deposited film's stress.", "gpa": -1.8}, "thermal_conductivity": {"method": "Calculated by the harmonic theory of Allen and Feldman, in r²SCAN+rVV10 without spin, by our plane-wave PAW DFT code. That relaxed the cell's atoms again at its volume, to 0.003 eV/Å, and found its force constants by perturbation theory, at 500 eV and the k-point (¼, ¼, ¼). They were interpolated to 4×4×4 wavevectors. The long-ranged forces of the Born charges are left out in this cell, where the filled and empty levels at that k-point, which may be a defect's, lie within 0.5 eV, and the levels there are smeared by 0.05 eV. A mode's diffusivity sums its couplings to the others by the heat flux, and we gave that sum's delta function a Gaussian's standard deviation of 1.2 meV, which is four spacings of the lower half of the modes. The modes have Bose–Einstein statistics, and the structure is frozen at every temperature. Anharmonicity, the long free paths of sound waves, any electrons' heat and a film's interfaces are left out.", "known_error": "It failed its check, and can read far too low. For 17 films of silicon nitride, silicon and carbon at room temperature, it gave a median 0.7 of the measured value, and 0.4 to 1.0 for eight in ten. It told them apart no better than one constant does. Hydrogenated silicon came out at a third of the measured value, and a bulk diamond-like carbon at under a tenth. Three carbon films read 0.8 to 1.5 at room temperature, and 0.4 to 0.9 at 100 K.", "cautions": ["Some of these results are doubtful; see the notes after them."], "at_300_k_w_per_m_k": 0.674, "along_x_y_and_z_at_300_k_w_per_m_k": [0.631, 0.704, 0.688], "by_temperature_w_per_m_k": {"100 K": 0.369, "150 K": 0.506, "200 K": 0.59, "250 K": 0.641, "300 K": 0.674, "400 K": 0.712, "500 K": 0.732, "600 K": 0.743}, "notes_on_the_results": {"cautions": ["In this cell, halving or doubling the Gaussian changes the value at 100 K by 15%."]}}, "run_times": ["r²SCAN+rVV10 relaxation, perturbation theory and Allen–Feldman sums in our DFT code (108 atoms): 640 s on 16 vCPUs (AMD EPYC)."]}